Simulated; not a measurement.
{"formula": "PbInBr3", "space_group": "P2_1/m", "property": "refractive index and optical absorption", "method": {"name": "r²SCAN+rVV10 by independent particles, moved to HSE06's gap, without excitons, local fields, phonons or spin–orbit coupling", "program": "dft", "known_error": "In our tests on 54 crystals with direct gaps over 1.2 eV, it missed the refractive index measured below the gap by 3% on average, while Abbe numbers were about a quarter too high, and absorption near the edge was often only half the measured."}, "notes": ["If p, d or f levels of Pb form a band edge, spin–orbit coupling mixes them, which can shrink the spread between polarisations.", "The onsets share the error of HSE06's gap. In our tests on 56 compounds of Tl, Pb or Bi, HSE06 without spin–orbit coupling missed the measured gap by 0.5 eV on average, and was usually too wide.", "If this is a halide perovskite, its gap with the coupling is far too narrow: in our tests by 0.5 eV with germanium, and in static cubic cells by 1.1 to 2.1 with tin and 1.5 with lead.", "Coordinates of k are in the reciprocal axes of the conventional cell.", "The remaining notes are on the crystal's structure and ground state.", "Without spin–orbit coupling, the gap in r²SCAN+rVV10 of a halide of Tl or Pb is typically about 10% too narrow.", "With spin–orbit coupling a gap in r²SCAN+rVV10 is usually too narrow, so it needn't be nearer the real one than the gap without."], "caution": "Some of these results are doubtful; see the notes after them.", "structure": {"cell": {"a": 8.664, "b": 4.417, "c": 9.234, "beta": 95.36}, "sites": [["Pb", "2e", 0.1619, 0.25, 0.1583], ["In", "2e", 0.6296, 0.25, 0.3017], ["Br", "2e", 0.087, 0.25, 0.8188], ["Br", "2e", 0.3021, 0.25, 0.4586], ["Br", "2e", 0.618, 0.25, 0.8892]], "relaxed_in": "r²SCAN+rVV10", "starting_structure": "a calculated one from the Alexandria database"}, "values": {"refractive_index_at_long_wavelengths": 2.28, "electronic_permittivity": 5.21, "refractive_index_at_589_nm": 2.45, "refractive_index_at_589_nm_by_polarisation": {"at 31° from c": 2.39, "at 37° from a": 2.46, "along b": 2.5}, "birefringence_at_long_wavelengths": 0.082, "birefringence_at_589_nm": 0.105, "abbe_number": null, "onset_of_direct_absorption_at_1_per_μm_eV": 2.76, "onset_above_band_gap_eV": 0.05, "onset_of_direct_absorption_at_10_per_μm_eV": 3.4, "direct_absorption_at_589_nm_per_μm": 0, "efficiency_of_an_ideal_solar_cell_0.5_μm_thick_by_direct_absorption_percent": 7.5}, "ground_state": {"method": "r²SCAN+rVV10", "program": "dft", "energy_above_hull_meV_per_atom": 47, "magnetic_order": "none"}, "notes_on_the_results": {"notes": ["Every transition is moved up by 0.38 eV, which makes the least direct gap 2.74 eV, as in HSE06. The band gap in HSE06 is 2.71 eV, and without phonons nothing is absorbed between the two.", "The transition across r²SCAN+rVV10's least direct gap, at a point near k = (0.07, 0, −0.29), is allowed: its Kane energy 2|p|²/m is 1.03 eV, as a mean over polarisations.", "Some polarisation reaches 1 per μm at 2.74 eV, and at 3.03 eV all of them do, a spread of 0.29 eV. The first polarisation lies along a and the last along b, 90° apart.", "Up to 10 eV, the mean ε₂, smoothed by 0.1 eV, has peaks of 8.8 at 4.7 eV and 9.3 at 5.5 eV.", "The mean index rises by 0.1676 from 656 to 486 nm, for an Abbe number of 8.7, which doesn't count, since the crystal absorbs at or near those wavelengths.", "Sunlight (AM1.5G) offers 3.9 mA/cm² above the band gap of 2.71 eV, of which a film 500 nm thick on a mirror, with no reflection at its front, absorbs 3.4. With only the radiative loss of a perfect absorber with that gap, a film's efficiency would be 7.5%.", "Spin–orbit coupling, which is left out, narrows the least direct gap by 0.32 eV, and may move the onsets by as much. A solar cell's efficiency could be far from this one.", "The remaining notes are on the crystal's structure and ground state.", "Another structure of this formula, one built by analogy with a form of PbInCl₃, in space group Cmcm, lies 21 meV per atom below the crystal."]}, "run_times": {"this_property": ["HSE06 single point with band energies (10 atoms, 45 k-points, bands at 11 k-points): 19 s on 16 vCPUs (Intel Xeon).", "r²SCAN+rVV10 single point with independent-particle optics (10 atoms, 60 k-points, 30-point k-mesh for the optics, 109 bands, k·p interpolation between the k-points): 58 s on 4 vCPUs (Intel Xeon).", "r²SCAN+rVV10 single point with independent-particle optics (10 atoms, 60 k-points, 1 k-point for the optics, 21 empty bands): 31 s on 4 vCPUs (Intel Xeon).", "Together these used 11 vCPU-minutes."]}}